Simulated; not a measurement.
{"formula": "Y2TiTaSi2", "space_group": "P-4m2", "property": "altermagnetism and spin splitting", "method": {"name": "r²SCAN", "program": "dft", "known_error": "Its classing of a given order agreed with a second analysis for all 137 antiferromagnets in our tests, so it is as sure as the calculated order and structure."}, "notes": ["The values leave out spin–orbit coupling."], "caution": "The crystal's structure or ground state is in some doubt; see the notes after the results.", "values": {"is_altermagnet": false, "largest_spin_moment_within_a_sphere_μB": 0.16}, "structure": {"cell": {"a": 4.003, "c": 7.717}, "sites": [["Y", "2g", 0, 0.5, 0.3473], ["Ti", "1a", 0, 0, 0], ["Ta", "1b", 0.5, 0.5, 0], ["Si", "2g", 0, 0.5, 0.765]], "relaxed_in": "r²SCAN", "starting_structure": "a calculated one from the Open Quantum Materials Database"}, "ground_state": {"method": "r²SCAN", "program": "dft", "energy_above_hull_meV_per_atom": 19, "magnetic_order": "antiferromagnetic"}, "notes_on_the_results": {"notes": ["In the calculated order, spins are parallel out to 5.66 Å, and opposed in all of the Y–Y pairs at 6.06 Å and in none at 6.75 Å. The real crystal's pattern can be another.", "It isn't an altermagnet, since a translation takes one spin's atoms to the other's, which makes the two spins' bands the same at every k-point. None of the orders that were searched is one.", "The remaining notes are on the crystal's structure and ground state.", "Only some starts reach its moments, and DFT often gives such a metal moments that the real one lacks, so this one's may not be real."]}}